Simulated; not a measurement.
{"formula": "CrV2Se6", "space_group": "C2/m", "property": "magnetic ground state among collinear orders", "method": {"name": "r²SCAN+rVV10", "program": "dft", "known_error": "On metals of V to Ni other than oxides and halides in our tests, it told rightly whether a magnet has a net moment or is an antiferromagnet in 82 of 96, made strong magnets' net moments 14% too large on average, and gave moments to 13 of 22 that have no magnetic order. Its competing phases and elements may have used any of our builds. Put on one zero, their energies agreed within 0.13 meV per atom in nine of ten, but about one magnetic run in fifty ended in another state."}, "notes": ["The moments are spins alone, and a site's is that within a sphere whose radius is about 0.4 of its atom's shortest bond.", "A label such as Se1 counts that element's sites, in the structure's order.", "Plain r²SCAN's moments in the antiferromagnetic metals that we tested were about right where the measured ones are large, but 1 to 2 μB too high where those are about 2 μB or less. Plain r²SCAN also gives moments, small or large, to many metals that have no magnetic order.", "Without a U, r²SCAN+rVV10 can turn an insulating sulfide or selenide with moments into a metal, as r²SCAN did GaV₄S₈ in our tests, though most such metals had no gap in HSE06 either."], "caution": "Some of these results are doubtful; see the notes after them.", "structure": {"cell": {"a": 15.933, "b": 3.394, "c": 7.423, "beta": 111}, "sites": [["Cr", "2a", 0, 0, 0], ["V", "4i", 0.33, 0, 0.6608], ["Se", "4i", 0.166, 0, 0.09], ["Se", "4i", 0.1655, 0, 0.5808], ["Se", "4i", 0.498, 0, 0.7548]], "relaxed_in": "r²SCAN+rVV10", "starting_structure": "a calculated one from the Alexandria database"}, "values": {"magnetic_order": "antiferromagnetic", "kind_of_order_is_decided_in_this_method": false, "net_moment_μB_per_formula_unit": 0.0, "site_moments_μB": {"Cr": [2.57, -2.57], "V": [1.09, -1.09], "Se1": [0.04, -0.04], "Se2": [0.07, -0.07], "Se3": [0.04, -0.04]}, "list_of_orders": [{"order": "parallel spins", "energy_meV_per_magnetic_atom": 0}, {"order": "spins opposed in none of the V–V pairs at 3.27 Å, none of the Cr–V pairs at 3.53 Å and all at 6.46 Å", "energy_meV_per_magnetic_atom": 5.8}, {"order": "the ground state's order (spins opposed in none of the V–V pairs at 3.27 Å, all of the Cr–V pairs at 3.53 Å and none at 6.46 Å)", "energy_meV_per_magnetic_atom": 19.4}, {"order": "Cr opposed to V (spins opposed in none of the V–V pairs at 3.27 Å, all of the Cr–V pairs at 3.53 Å and all at 6.46 Å)", "energy_meV_per_magnetic_atom": 22}, {"order": "spins opposed in all of the V–V pairs at 3.27 Å, all of the Cr–V pairs at 3.53 Å and none at 6.46 Å", "energy_meV_per_magnetic_atom": 61}]}, "ground_state": {"method": "r²SCAN+rVV10", "program": "dft", "energy_above_hull_meV_per_atom": 35}, "notes_on_the_results": {"notes": ["By their coarse meshes of k-points, the list's energies can be several meV off.", "The magnetic order is undecided, since the lowest states are too close to rank with confidence. One of them has a net moment of 4.6 μB per formula unit, and the values are for another. Spins are parallel out to 3.39 Å, and opposed in all of the Cr–V pairs at 3.42 Å.", "This is the lowest state found from 14 collinear starts. The list's distances and energies, per Cr or V atom, are from rougher runs with fewer k-points, on the structure relaxed from parallel spins. With the two compared states relaxed and with the full k-points, this state lies 1.1 meV per Cr or V atom below parallel spins. The list leaves out further states, from +48 up.", "This order ends lower than in the list, after a relaxation that strains the crystal by up to 2.9% and shifts atoms by up to 0.05 Å."]}}